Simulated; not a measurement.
{"defect": "a dangling bond on C, backed by three Si", "passivant": "SH", "place": "1.0 Å into the 4H-SiC from interface 2, the C face, (000-1), of 4H-SiC under SiO₂", "stack": "SiO₂ on the polar faces of 4H-SiC", "series": ["one dangling bond's passivants (at H185, a dangling bond on C, backed by three Si) in a stack of SiO₂ on the polar faces of 4H-SiC, by the passivant", "SH on the dangling bonds in a stack of SiO₂ on the polar faces of 4H-SiC"], "model": "The clean cell has 282 atoms and is 11.1 × 11.1 Å in the plane. It repeats 15 Å of 4H-SiC and 11 Å of amorphous SiO₂, with no vacuum. In the plane the 4H-SiC has r²SCAN's lattice constant (a = 3.078 Å). The film is one small, fully bonded network of about 2.2 g/cm³, which stands in for the glass. Interface 1 has 11 Si–O bonds to the film, with one C adatom on three Si. Interface 2 has eight C–Si and three C–O bonds to the film. The cell is one of 48 networks that were annealed by switching bonds under a model of springs, with eight H atoms on chosen sorts of site. The learned potential PET-MAD relaxed the lowest, and r²SCAN chose among eight for a low energy, a clean gap, a small field in the channel and a usual density. The cell was aged until 47 anneals and pushes with PET-MAD proposed nothing that r²SCAN put 0.01 eV lower. r²SCAN then relaxed its atoms and its period. A real interface has many local structures, and this is only one.", "method": "Plane-wave PAW DFT in our DFT code, with waves that fade out about a cutoff of 510 eV and end at 561, the one k-point (¼, ¼, ¼) and 0.01 eV of Gaussian smearing. The meta-GGA r²SCAN and the screened hybrid HSE06 each relaxed all the atoms, at a fixed lattice. The learned potential PET-MAD, which knows no charge, relaxed 12 starts of the bare defect and 48 with the passivant, and proposed their forms. Rough neutral single points, and then the relaxed states' orbitals, suggested which charges could be stable with the Fermi level between about -1.6 and 4.7 eV on HSE06's scale below. No charge past ±4 was tried, nor past ±2 in a cell that differs from the clean one only by an O atom or an added H. r²SCAN relaxed the likeliest forms, and any that were built by rule, with the charge +1, 0 or −1 when bare and +4, +3, +2, +1 or 0 with the passivant. In each charge that the passivated one held, it also relaxed any new form among the lowest two that another learned potential found from those forms and 32 or more distortions. For the passivated defect that search had two rounds, whose starts and forms are counted together, repeats included. The second had more and other distortions, and handed up to twice as many forms to r²SCAN. HSE06 relaxed the lowest of them, and further starts. Each charge's lowest state was then solved again with a free spin and a search for lower electronic states. A charge counts only if it stays at the defect, and its periodic images are removed by this study's own solution of Komsa and Pasquarello's model for layered dielectrics. The single points are only of the charges that HSE06 holds. So small a cell can't show a shallow level. A layer's band edges are calculated apart, in the same functional on a k-mesh, and lined up by the potential at its inner atoms. They are the bulk material's, and lack a thin layer's confinement, though a monolayer's are those of the lone sheet. A crystal's have r²SCAN's shift from spin–orbit coupling, which nothing else has, and a glass's lie in the tails of its bands. No energy has vibrations or temperature.", "known_errors": "Against 10 measured activation energies of H₂'s reaction with dangling bonds and of the H's loss, with zero-point terms, HSE06 was 0.35 eV off on average (16% of their size). That missed our marks, but beat predicting no change between like cases. The others' mean misses were: HISS 0.36 eV (17%), r²SCAN 0.39 eV (18%). At the Si and Ge of a channel, its barriers counted from H₂ in the gas were on average 0.33 eV too low (21%), and its energies to free an H atom 0.48 eV too high (18%). Some of the measured barriers count from H₂ dissolved in the oxide, which could move that first error by 0.1 eV (6%) either way. Those are all in Si, SiGe, SiC or SiO₂, and no other material's, passivant's or step's energy was checked. r²SCAN's anharmonic X–H stretches were on average 2.6% from 12 measured ones, some of them on free surfaces. That failed our check, as it did no better between like cases than predicting no change. Against 10 measured levels of dangling bonds at Si and SiC under SiO₂, HSE06 was 0.58 eV off on average (28% of the gap). That failed our check, as it did no better between like cases than predicting no change. On Si its +1/0 levels were on average 0.31 eV too low (28%), and its 0/−1 levels 0.13 eV too high (12%). On SiC those of a C adatom over a second-layer C, which may not be the measured centre, were 2.01 eV too high (62%). On the hollow site, which was tried afterwards, its +1/0 level was 0.43 eV too low (13%), and its 0/−1 level 0.92 eV too high (28%). Against 46 measured levels of main-group defects in bulk crystals, placed in the middle of such stacks' channels, HSE06 gave a value for 43, and was 0.13 eV off on average (7% of the gap). That missed our marks, but beat predicting no change between like cases. Against 24 measured levels of transition metals placed likewise, HSE06 was 0.18 eV off on average (13% of the gap). That passed our check. Against 9 measured levels in insulators, which are less surely assigned, HSE06 gave a value for 7, and was 0.54 eV off on average (8% of the insulator's calculated gap), mostly too low. That missed our marks, but beat predicting no change between like cases. Against 36 measured valence offsets at insulators, HSE06 was 0.73 eV off on average (36% of their size), mostly too low. That missed our marks, but beat predicting no change between like cases. HSE06's isotropic hyperfine couplings were a median of 22% from 9 measured ones. That missed our marks, but beat predicting no change between like cases. This stack's HSE06 barrier for holes from 4H-SiC into amorphous SiO₂, at its (0001) face, is 0.64 eV (23%) under the median of 4 laboratories' measurements, which span 1.1 eV. This stack's HSE06 barrier for electrons from the valence edge of 4H-SiC into amorphous SiO₂, at its (0001) face, is 0.72 eV (12%) under one laboratory's measurement. A 4×4 k-mesh moved r²SCAN's formation energies of seven defects by up to 0.03 eV (about 1%) in a stack on Si that is 12 Å wide, and a Si vacancy's by 0.18 eV (about 5%) in one of 11 Å. The search for forms had one round unless the method says two, and it can miss a lower one, above all in a glass. After one round, a harder search put some charge over 0.1 eV lower in r²SCAN in 18 of 70 random defects, by 0.55 eV on average (19% of those formation energies) and up to 1.3. After two, a third round did so in 8 of 50 others, by 0.47 eV on average (23% of those formation energies) and up to 1.0. A state with fewer than two unpaired electrons had our DFT code's light search for lower electronic states, and its standard one lowered none of 180 such states. In 139 defects, VASP's r²SCAN levels on the same structures differed by 0.02 eV on average (0.8% of the first layer's HSE06 gap). In 73 cases drawn at random, a wider search from another seed found a passivated form over 0.1 eV lower in r²SCAN for 21, by up to 3.44 eV (74% of its binding energy). In 69 cases, VASP's r²SCAN binding energy on the same structures differed by 0.03 eV on average (0.5%).", "notes": ["The stack was built round an H atom at this site, so a larger passivant may have less room than one that was there as the insulator grew.", "In each charge the search preferred forms in which the passivant stays as a cap on that atom. One with other bonds can be lower.", "Bare: At a level outside the gap of 4H-SiC, one of the two charges would in time give its carrier to those bands. It stays at the defect here, since this thin cell's gap is wider or its own atoms hold it.", "With the passivant: In r²SCAN charge +1 lies 0.16 eV lower, by its relaxation alone, once the defect has moved to a site nearby, which isn't counted here.", "With the passivant: The defect may have further levels in its own layer's wider gap, since a charge whose orbital lies in the bands of 4H-SiC can't be kept on it here.", "With the passivant: In charge +1 it lies 0.2 Å into the amorphous SiO₂ from interface 2, the C face, (000-1), of 4H-SiC under SiO₂.", "With the passivant: In charge 0 it lies 0.5 Å into the amorphous SiO₂ from interface 2, the C face, (000-1), of 4H-SiC under SiO₂."], "conventions": "Edges, levels and orbitals count from each functional's own valence edge of 4H-SiC, where that layer comes nearest to the bare defect. A built-in field makes that edge vary with depth, which moves any energy that changes the charge. A binding energy is what it takes to remove the passivant, and a reaction energy is negative where passivation gives energy off. A solid element has its r²SCAN structure, a dense k-mesh, and no spin unless it's Cr, Mn, Fe, Co or Ni. An energy at an edge or at mid-gap has the Fermi level there in 4H-SiC, and each defect in its lowest held charge. Atoms keep their numbers in the clean stack, added ones follow those, and z runs across the layers. Each near atom is at its periodic image nearest the defect, so a bond may cross the cell's edge. An IAO charge is an atom's charge in our DFT code's intrinsic atomic orbitals.", "band_edges_eV": {"HSE06": {"4H-SiC": {"valence": 0.0, "conduction": 3.13}, "amorphous SiO₂": {"valence": -2.36, "conduction": 5.11}}, "HISS": {"4H-SiC": {"valence": 0.0, "conduction": 3.67}, "amorphous SiO₂": {"valence": -2.67, "conduction": 5.87}}, "TASK": {"4H-SiC": {"valence": 0.0, "conduction": 2.96}, "amorphous SiO₂": {"valence": -2.12, "conduction": 6.38}}, "r²SCAN": {"4H-SiC": {"valence": 0.0, "conduction": 2.6}, "amorphous SiO₂": {"valence": -1.92, "conduction": 4.44}}, "G₀W₀ from HSE06, in the bulk crystal, on HSE06's scale, with no like correction to the defect's levels": {"known_error": "G₀W₀'s edges aren't shown to be better than the hybrids'. It has no vertex terms or vibrations, its gap of Si is 1.41 eV, or 26% over the 1.12 measured at room temperature, and a start from r²SCAN made seven crystals' gaps 6 to 15% narrower.", "4H-SiC": {"valence": -0.68, "conduction": 3.01}}}, "binding_energy_eV": {"against a free SH radical": {"with both in charge +1": {"HSE06": 1.38, "HISS": 1.46}, "with both in charge 0": {"HSE06": 0.96, "HISS": 0.91, "r²SCAN": 0.99}, "at the valence edge": {"HSE06": 1.19, "HISS": 1.3, "r²SCAN": 0.99}, "at mid-gap": {"HSE06": 0.96, "HISS": 0.91, "r²SCAN": 0.99}, "at the conduction edge": {"HSE06": -0.41, "HISS": -0.57, "r²SCAN": -0.25}}}, "reaction_energy_at_mid-gap_eV": {"exchanging atoms with orthorhombic S₈ and H₂ molecules": {"HSE06": 0.39, "HISS": 0.33, "r²SCAN": 0.45}, "from H₂S, giving off 1/2 H₂": {"HSE06": 0.81, "HISS": 0.83, "r²SCAN": 0.74}}, "effect on the gap of 4H-SiC": {"bare, it has a deep level in the gap; with the passivant, it has a deep level in the gap": ["HSE06", "HISS"], "bare, it has a deep level in the gap; with the passivant, it is neutral across the gap": ["TASK", "r²SCAN"]}, "lowest_held_charges_as_the_Fermi_level_rises_through_that_gap": {"bare": {"HSE06": ["0", "−1"], "HISS": ["0", "−1"], "TASK": ["0", "−1"], "r²SCAN": ["0", "−1"]}, "passivated": {"HSE06": ["+1", "0"], "HISS": ["+1", "0"], "TASK": ["0"], "r²SCAN": ["0"]}}, "charge_transition_levels_eV": {"bare": {"+1/0": {"HSE06": -0.19, "HISS": -0.16, "TASK": -0.34}, "0/−1": {"HSE06": 1.77, "HISS": 2.2, "TASK": 1.34, "r²SCAN": 1.37}}, "passivated": {"+1/0": {"HSE06": 0.23, "HISS": 0.39, "TASK": -0.11, "r²SCAN": -0.03}}}, "agreement_of_the_functionals": {"spread_of_the_binding_energy_at_mid-gap": "0.08 eV, or 8% of HSE06's binding energy", "all_give_the_reaction_with_the_elements_one_sign": true}, "bare_at_mid-gap_in_HSE06": [{"charge": "0", "net_spin_moment_mu_B": 1, "atoms": [{"atom": "C4", "bonds_angstrom": {"Si30": 1.839, "Si18": 1.84, "Si21": 1.845}, "bond_angles_degrees": [113.6, 115.2, 115.6], "iao_charge": -0.83, "iao_charge_in_the_clean_stack": -0.99}], "largest_move_of_a_host_atom_angstrom": {"within 5 Å": 0.15, "beyond": 0.01}, "hirshfeld_spins": {"C4": 0.6}, "hyperfine_couplings_MHz": [{"atom": "C4", "isotope": "C-13", "isotropic": 101.3, "principal_values": [36.4, 36.4, 231.0]}, {"atom": "Si21", "isotope": "Si-29", "isotropic": 32.5, "principal_values": [31.5, 31.8, 34.3]}, {"atom": "Si18", "isotope": "Si-29", "isotropic": 31.4, "principal_values": [30.0, 30.7, 33.3]}, {"atom": "Si30", "isotope": "Si-29", "isotropic": 31.4, "principal_values": [29.9, 30.9, 33.2]}], "localised_orbitals": [{"eV": 2.23, "spin": "down", "filling": 0.0, "share_on_the_near_atoms": 0.86, "largest_shares": {"C4": 0.56}}], "included_correction_for_periodic_images_eV": 0.0}], "passivated_in_HSE06": [{"charge": "+1", "net_spin_moment_mu_B": 1, "atoms": [{"atom": "S283", "bonds_angstrom": {"H284": 1.339, "C4": 1.718}, "bond_angles_degrees": [94.7], "iao_charge": 0.43}, {"atom": "H284", "bonds_angstrom": {"S283": 1.339}, "iao_charge": 0.12}, {"atom": "C4", "bonds_angstrom": {"S283": 1.718, "Si30": 1.883, "Si18": 1.91, "Si21": 1.945}, "bond_angles_degrees": [101.9, 106.3, 110.1, 111.8, 112.6, 113.4], "iao_charge": -0.87, "iao_charge_in_the_clean_stack": -0.99}], "new_bonds_angstrom": {"C4–S283": 1.72, "S283–H284": 1.34}, "largest_move_of_a_host_atom_angstrom": {"within 5 Å": 0.46, "beyond": 0.22}, "hirshfeld_spins": {"S283": 0.41, "O271": 0.13, "C4": 0.12}, "hyperfine_couplings_MHz": [{"atom": "S283", "isotope": "S-33", "isotropic": 24.9, "principal_values": [-31.6, -27.8, 133.9]}, {"atom": "O271", "isotope": "O-17", "isotropic": -40.2, "principal_values": [-93.1, -13.8, -13.7]}, {"atom": "Si21", "isotope": "Si-29", "isotropic": -49.3, "principal_values": [-66.1, -41.1, -40.6]}, {"atom": "H284", "isotope": "H-1", "isotropic": -24.2, "principal_values": [-36.8, -23.5, -12.4]}], "localised_orbitals": [{"eV": 0.54, "spin": "down", "filling": 0.0, "share_on_the_near_atoms": 0.87, "largest_shares": {"S283": 0.37, "C4": 0.12, "O271": 0.12}}], "included_correction_for_periodic_images_eV": 0.11}, {"charge": "0", "net_spin_moment_mu_B": 0, "atoms": [{"atom": "S283", "bonds_angstrom": {"H284": 1.339, "C4": 1.788}, "bond_angles_degrees": [102.8], "iao_charge": 0.09}, {"atom": "H284", "bonds_angstrom": {"S283": 1.339}, "iao_charge": 0.12}, {"atom": "C4", "bonds_angstrom": {"S283": 1.788, "Si30": 1.87, "Si18": 1.878, "Si21": 1.881}, "bond_angles_degrees": [95.2, 104.5, 111.6, 112.4, 112.9, 118.9], "iao_charge": -0.9, "iao_charge_in_the_clean_stack": -0.99}], "new_bonds_angstrom": {"C4–S283": 1.79, "S283–H284": 1.34}, "largest_move_of_a_host_atom_angstrom": {"within 5 Å": 0.42, "beyond": 0.18}, "localised_orbitals": [{"eV": -0.02, "spin": "both", "filling": 1.0, "share_on_the_near_atoms": 0.47, "largest_shares": {"S283": 0.2, "C4": 0.09, "O282": 0.04, "O256": 0.03}}], "included_correction_for_periodic_images_eV": 0.0, "near_atoms_angstrom": {"S283": [-0.37, -0.42, -0.36], "H284": [0.34, 0.52, -1.0], "C4": [0.02, -0.1, 1.36], "Si30": [-1.27, 1.14, 1.91], "Si21": [1.77, 0.41, 1.81], "Si18": [-0.36, -1.84, 1.94], "O251": [0.66, 2.36, -1.17], "O282": [-1.88, 1.71, -1.24], "Si198": [-0.81, 2.74, -0.59], "O273": [2.08, -1.29, -1.66], "Si204": [-3.06, 0.7, -0.67], "Si206": [2.17, 2.34, -0.6], "O271": [-2.02, -2.57, -0.13], "Si209": [3.16, -0.47, -0.79], "O237": [2.92, 1.07, -1.21], "Si208": [0.97, -1.56, -2.82], "O261": [-0.36, -2.4, -2.35], "Si214": [-0.83, -3.22, -1.04], "O243": [0.49, -0.17, -3.47], "C36": [1.76, 0.39, 3.7], "C45": [-1.24, 1.13, 3.77]}}], "hydrogen's_vibrations_in_r²SCAN": {"charge": "0", "stretches_with_only_that_bond's_atoms_moving_per_cm": [{"bond": "S283–H284", "length_angstrom": 1.34, "with_H": {"harmonic": 2635, "anharmonic_fundamental": 2514}, "with_D": {"harmonic": 1892, "anharmonic_fundamental": 1830}}]}, "higher_forms_with_the_passivant": {"charge +1": {"HSE06": [{"eV_higher": 0.05, "net_spin_moment_mu_B": 1, "new_bonds_angstrom": {"C4–S283": 1.71, "S283–H284": 1.35}}], "r²SCAN": [{"eV_higher": 0.08, "net_spin_moment_mu_B": 1, "new_bonds_angstrom": {"C4–S283": 1.72, "S283–H284": 1.35}}]}, "charge 0": {"HSE06": [{"eV_higher": 0.06, "net_spin_moment_mu_B": 0, "new_bonds_angstrom": {"C4–S283": 1.78, "S283–H284": 1.33}}], "r²SCAN": [{"eV_higher": 0.06, "net_spin_moment_mu_B": 0, "new_bonds_angstrom": {"C4–S283": 1.79, "S283–H284": 1.34}}, {"eV_higher": 0.18, "net_spin_moment_mu_B": 0, "new_bonds_angstrom": {"C4–S283": 1.78, "S283–H284": 1.34}}]}}, "charges_tried_and_not_held_with_the_passivant": {"HSE06": {"+2": "a hole lay in the stack's own filled states, wholly or in part"}, "r²SCAN": {"+4": "a hole lay in the stack's own filled states, wholly or in part", "+3": "a hole lay in the stack's own filled states, wholly or in part", "+2": "a hole lay in the stack's own filled states, wholly or in part"}}, "run_times": ["r²SCAN relaxation in our DFT code, 4 runs (281 to 282 atoms): 48 to 110 s each on 16 vCPUs (AMD EPYC).", "search of the defect's forms with the learned potential PET-MAD, 3 runs (281 to 283 atoms): 245 to 437 s each on 16 vCPUs (AMD EPYC, Intel Xeon).", "r²SCAN single point with a search for lower states in our DFT code, 4 runs (281 to 282 atoms): 83 to 288 s each on 16 vCPUs (AMD EPYC).", "r²SCAN rough single points on the proposed forms in our DFT code, 5 runs (281 to 283 atoms): 16 to 108 s each on 16 vCPUs (AMD EPYC, AMD EPYC 9755, Intel Xeon).", "HSE06 relaxation in our DFT code (282 atoms): 221 s on 16 vCPUs (AMD EPYC).", "HSE06 single point with a search for lower states in our DFT code, 4 runs (281 to 282 atoms): 29 to 37 s each on one H200.", "HSE06 relaxation in our DFT code, 3 runs (281 atoms): 14 to 25 s each on one H200.", "HISS single point with a search for lower states in our DFT code, 4 runs (281 to 282 atoms): 48 to 66 s each on one H200.", "TASK single point with a search for lower states in our DFT code, 4 runs (281 to 282 atoms): 84 to 507 s each on 16 vCPUs (AMD EPYC).", "r²SCAN relaxation in our DFT code, 30 runs (283 atoms): 11 to 23 s each on one H100.", "relaxations with a learned potential, and not DFT, 6 runs (283 atoms): 8 to 14 s each on one shared H100.", "r²SCAN single point with a search for lower states in our DFT code, 7 runs (283 atoms): 11 to 26 s each on one H100.", "HSE06 relaxation in our DFT code, 5 runs (283 atoms): 15 to 45 s each on one H100.", "HSE06 single point with a search for lower states in our DFT code, 3 runs (283 atoms): 31 to 110 s each on one H100.", "HISS single point with a search for lower states in our DFT code, 2 runs (283 atoms): 46 to 58 s each on one H100.", "TASK single point with a search for lower states in our DFT code, 2 runs (283 atoms): 11 to 15 s each on one H100.", "r²SCAN displacements of hydrogen in our DFT code (283 atoms): 525 s on 16 vCPUs (Intel Xeon Platinum 8259CL)."]}